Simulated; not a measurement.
{"formula": "TiPd3", "space_group": "P6_3/mmc", "property": "relaxed structure and ground state", "method": {"name": "rVV10", "program": "VASP 6.6.1", "in_general": "The crystal is relaxed with density functional theory in VASP, a plane-wave PAW code, using rVV10, a nonlocal van der Waals functional, with spin. DFT starts from a learned potential's guess (PET-MAD or PET-OMat) where that lies near the starting structure, and from the starting structure too where the guess goes far. A few collinear magnetic orders are tried wherever a moment survives, and the relaxation keeps the starting symmetry unless such an order lowers it. All this is at 0 K, for perfectly ordered crystals, without zero-point energy, spin–orbit coupling or a Hubbard U. VASP gives the energies, forces and stresses, and our own optimiser moves the atoms and the cell, with the stress corrected for the finite cutoff."}, "values": {"volume_Å3_per_atom": 15.45, "density_g_per_cm3": 9.86, "formation_energy_eV_per_atom": -0.62, "band_gap_eV": 0.0, "magnetic_order": "none"}, "structure": {"cell": {"a": 5.591, "c": 9.135}, "sites": [["Ti", "2a", 0, 0, 0], ["Ti", "2c", "1/3", "2/3", 0.25], ["Pd", "6g", 0.5, 0, 0], ["Pd", "6h", 0.8339, 0.6678, 0.25]], "relaxed_in": "rVV10", "starting_structure": "a calculated one from the Materials Project", "before_relaxation": {"space_group": "P6_3/mmc", "cell": {"a": 5.514, "c": 8.99}, "sites": [["Ti", "2a", 0, 0, 0], ["Ti", "2c", "1/3", "2/3", 0.25], ["Pd", "6g", 0.5, 0, 0], ["Pd", "6h", 0.8335, 0.667, 0.25]]}}, "notes_on_the_results": {"notes": ["Relaxed TiPd₃: space group P6_3/mmc, 16 atoms in the primitive cell, 15.45 Å³ per atom, 9.86 g/cm³", "Neighbours: Ti1 has 12 Pd (6 at 2.79 and 6 at 2.80 Å) [cuboctahedron]. Ti2 has 12 Pd at 2.80 Å [anticuboctahedron]. Pd1 has 4 Ti at 2.80 Å and 8 Pd at 2.80 Å [cuboctahedron]. Pd2 has 8 Pd (2 at 2.79, 4 at 2.80 and 2 at 2.81 Å) and 4 Ti (2 at 2.79 and 2 at 2.80 Å) [anticuboctahedron]. The shortest Ti–Ti distance is 3.95 Å.", "Formation energy: −0.620 eV per atom, from hcp Ti (space group P6_3/mmc) and fcc Pd (space group Fm-3m, ferromagnetic in rVV10, unlike the real metal).", "Magnetism: no moments. No lower state came from starting with parallel spins.", "Band gap (rVV10): none, so it is a metal. The density of states at the Fermi level, averaged over about 0.1 eV, is 0.36 per eV per atom."]}, "run_times": {"this_calculation": ["VASP, rVV10 single point, 4 runs (16 atoms): from 99 s (144 k-points, light settings) to 4.5 min (32 k-points, spin-polarised, light settings) on 32 vCPUs (AMD EPYC), summing to 14 min.", "The learned potential PET-OMat, finite-difference Hessian to precondition DFT's relaxation, 2 runs (16 atoms): 9 s each on 4 vCPUs (AMD EPYC).", "VASP, rVV10 relaxation, 2 runs (16 atoms, 3 steps): 6.9 min (108 k-points) and 7.4 min (245 k-points) on 32 vCPUs (AMD EPYC).", "VASP, rVV10 single point with band energies (16 atoms, 245 k-points, bands at 64 k-points): 6.2 min on 32 vCPUs (AMD EPYC).", "Together these used 19 vCPU-hours."]}}